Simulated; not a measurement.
{"formula": "YBiO2F2", "space_group": "P-4m2", "property": "Bader charges", "method": {"name": "r²SCAN, with Bader's analysis of the density", "program": "our DFT code", "known_error": "In our tests on over 100 crystals, our DFT code's and VASP's mean charges of an element differed by 0.01 e in the median, and by about 0.3 e at most, in perchlorates, where our DFT code's match a calculation with all the electrons."}, "notes": ["A Bader charge is not an oxidation state: in a salt it's usually smaller, and in an alloy it also counts how the atoms share the space.", "Our own script averages the atoms' charges, and gives any maximum of the density on a bond between two like atoms of a non-metal or metalloid to those atoms.", "The values leave out spin–orbit coupling.", "The remaining notes are on the crystal's structure and ground state.", "With spin–orbit coupling a gap in r²SCAN is usually too narrow, so it needn't be nearer the real one than the gap without."], "values": {"mean_charges_e": {"Y": 2.34, "Bi": 2.04, "O": -1.35, "F": -0.84}, "mean_basin_volumes_Å3": {"Y": 12.3, "Bi": 17.1, "O": 15.4, "F": 12.1}}, "structure": {"cell": {"a": 3.885, "c": 5.583}, "sites": [["Y", "1a", 0, 0, 0], ["Bi", "1c", 0.5, 0.5, 0.5], ["O", "2g", 0, 0.5, 0.2565], ["F", "2g", 0, 0.5, 0.7847]], "relaxed_in": "r²SCAN", "starting_structure": "a calculated one from the Materials Project"}, "ground_state": {"method": "r²SCAN", "program": "our DFT code", "energy_above_hull_meV_per_atom": 100, "magnetic_order": "none"}, "notes_on_the_results": {"notes": ["The remaining notes are on the crystal's structure and ground state.", "Without spin–orbit coupling, a wide gap in r²SCAN of an oxide of Bi is typically within about 10% of the measured edge of absorption."]}, "run_times": {"this_property": ["Our DFT code, r²SCAN single point with Bader charges (6 atoms, 490 k-points): 8 s on 4 vCPUs (AMD EPYC)."]}}